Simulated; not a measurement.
{"compound": "C2H8GeO", "formula": "C2H8GeO", "g_per_mol": 120.7, "smiles": "CO[CH2][GeH3]", "crystal": "This packing is hypothetical. The start is the measured structure of C2H8OSi (Richard E. Marsh, 2005, doi:10.1107/S0108768105009651; COD 2100121), with its Si replaced by Ge. A real crystal of the compound, if there is one, may pack or join in another way, which would probably make it less volatile. As it's used here, it's in Pna2_1 and is made of molecules, with 8 C2H8GeO in a primitive cell.", "method": "Plane-wave PAW DFT in VASP 6.6.1, at 520 eV, without spin–orbit coupling. rev-vdW-DF2 relaxed the crystal, with its cell and in its starting symmetry unless a mode at Γ proved clearly unstable, and the free molecule. r²SCAN-D4, r²SCAN+rVV10 and, in all but the dearest crystals, PBE0-D4 are single points on those structures. The compound is taken to stay this crystal and to evaporate whole: melting, other crystal forms, the loss of a ligand and decomposition weren't calculated, so a value doesn't show that it can be sublimed. Each molecule is in a cube that keeps it over 9 Å from its images, with a dipole correction. The crystal's k-mesh is 4×2×1 for its energies, in a primitive cell of 4.5×7.2×29.6 Å. PBE0's exact exchange is cut off at 7 Å in both phases. No larger or smaller molecule was tried in the vapour. Its vibrations weren't calculated, so it has no vapour pressure, and the crystal's stability is untested.", "known_errors": ["In a check against measurements, rev-vdW-DF2 met our marks for enthalpies and temperatures, but missed our mark for changes between like compounds. They're mostly halides, carbonyls, cyclopentadienyls and β-diketonates, with no amide or alkoxide. Some vibrations, single points and gases' shapes were redone after its first scores.", "On 69 measured crystals the enthalpy's mean error was 13% in rev-vdW-DF2, 13% in r²SCAN-D4, 19% in r²SCAN+rVV10 and 11% in PBE0-D4, with biases of +8%, +3%, +17% and +3%. Part of that is the measurements', as two of one compound differ by 13% on average, in the 39 that have several. In rev-vdW-DF2 the change between 92 like pairs was off by 14 kJ/mol (81% of its mean size), with the right sign in 40 of the 53 changes of 10 kJ/mol or more.", "On 29, the kelvins at which a measured pressure is reached were off by 8%, 12%, 8% and 12%, in that order of methods, and the pressures by a mean 1.0, 1.6, 1.0 and 1.7 powers of ten. For the 16 metal-organics, hypothetical packings included, log10 of the calculated pressure over the measured one averaged +1.2, +1.9, +0.1 and +2.4, and 9 M(acac)3's entropies of sublimation were 12 to 20% too high, which r²SCAN+rVV10's high enthalpies offset.", "Hypothetical packings were off by 24% in 25 enthalpies and 15% in 6 temperatures, in rev-vdW-DF2. The worst temperature, ZrBr4's, was off by -44%.", "A second DFT program, our DFT code, repeated 44 early crystals' static energies on the same structures. It differed by a mean 1.5% in r²SCAN+rVV10, but was always lower in rev-vdW-DF2: by 4 to 7% for compounds with carbon, and by up to 18% for halides.", "In small crystals, 680 eV (six tested) or finer grids (five) moved the static energies by 0.6% at most. Another 3 Å on the least vacuum and the mesh's least repeat (eleven) moved them by up to 0.3%, or 2% in SbI3. A larger cell for the vibrations moved six crystals' entropies by up to 1.6%, and their lowest optical modes by up to 7%, but in 39 whose first cell had forces of over 0.04 eV/Å it moved the entropy by up to 6%, and in 17 of those a low mode by 10 to 58%. ", "For a random 30 early molecules of over 35 atoms, a longer search of the gas's shapes, from another seed, gained at most 0.6 kJ/mol (0.3% of the static energy). "], "spin": {"net_unpaired_electrons": "0", "about": "No other spin of the crystal's own molecule was calculated."}, "sublimation": [{"change": "C2H8GeO, crystal → C2H8GeO, gas", "static_energy_kJ_per_mol": {"rev-vdW-DF2": 46.4, "r²SCAN-D4": 44.7, "r²SCAN+rVV10": 50.4, "PBE0-D4": 46.0, "range": "5.7 kJ/mol, 12% of their mean size"}, "enthalpy_at_298_K_kJ_per_mol_guessed_as_2RT_less": {"rev-vdW-DF2": 41.4, "r²SCAN-D4": 39.8, "r²SCAN+rVV10": 45.5, "PBE0-D4": 41.0, "range": "5.7 kJ/mol, 14% of their mean size"}}], "parts_of_the_first_static_energy_kJ_per_mol": {"parting_the_rigid_molecules_in_rev-vdW-DF2": 47.1, "their_relaxing_in_the_gas_in_rev-vdW-DF2": -0.8, "the_D4_term_of_r²SCAN-D4": 23.8, "the_D4_term_of_PBE0-D4": 44.8}, "in_rev-vdW-DF2": {"mean_bonds_Å": {"relaxed_crystal": {"Ge–C": 1.968}, "gas": {"Ge–C": 1.971}}, "crystal": {"density_g_per_cm3": 1.654, "short_contacts_between_molecules_Å": {"Ge···H": 2.99, "Ge···Ge": 4.33, "Ge···C": 3.82}, "space_group": "Pna2_1", "hall_symbol": "P 2c -2n", "cell_Å_and_degrees": [29.615, 4.523, 7.24, 90.0, 90.0, 90.0], "fractional_sites": "Ge 0.5617 0.6890 0.4818; Ge 0.6881 0.2101 0.5110; O 0.4696 0.6746 0.5487; O 0.7803 0.2226 0.4417; C 0.4240 0.7605 0.5133; C 0.4997 0.8091 0.4189; C 0.8252 0.3244 0.4766; C 0.7499 0.3254 0.5810; H 0.4027 0.6576 0.6200; H 0.4129 0.6856 0.3749; H 0.4204 0.0039 0.5208; H 0.4924 0.7344 0.2763; H 0.4967 0.0531 0.4229; H 0.5952 0.8141 0.3392; H 0.5654 0.3498 0.4809; H 0.5749 0.8013 0.6753; H 0.8467 0.2407 0.3647; H 0.8377 0.2414 0.6111; H 0.8262 0.5693 0.4784; H 0.7517 0.5689 0.5950; H 0.7581 0.2277 0.7173; H 0.6542 0.3299 0.6539; H 0.6762 0.3360 0.3194; H 0.6838 0.8716 0.5034"}, "gas": {"C2H8GeO": {"search": "The learned potential OrbMol-v2 relaxed 16 shaken starts, with any groups turned, and no other isomer tried. DFT relaxed the shape that it has in the crystal's start, and the potential's lowest. They ended within 0.3 kJ/mol.", "dipole_D": 1.5, "structure_Å": "Ge 0.584 -0.734 -0.549; O -1.172 0.740 0.995; C -1.698 1.933 1.567; C -0.039 0.991 0.173; H -2.562 1.644 2.179; H -2.025 2.640 0.781; H -0.946 2.434 2.205; H -0.297 1.673 -0.662; H 0.776 1.468 0.755; H 1.811 -0.476 -1.441; H -0.530 -1.380 -1.385; H 0.977 -1.668 0.604"}}}, "run_times": ["r²SCAN single point on a molecule, to choose its spin, in VASP (12 atoms): 43 s on 16 vCPUs (Intel Xeon).", "rev-vdW-DF2 relaxation of a crystal and its cell in VASP (96 atoms): 602 s on 16 vCPUs (AMD EPYC).", "single points on a crystal, up to r²SCAN+rVV10, in VASP (96 atoms): 305 s on 16 vCPUs (AMD EPYC).", "single points on a crystal, up to PBE0, in VASP (96 atoms): 2,907 s on 16 vCPUs (AMD EPYC).", "rev-vdW-DF2 single point on a molecule in its crystal's shape, in VASP, 2 runs (12 atoms): 46 to 55 s each on 16 vCPUs (AMD EPYC, Intel Xeon).", "a search of a molecule's shapes, with the learned potential OrbMol-v2 (12 atoms): 14 s on 8 vCPUs (AMD EPYC).", "rev-vdW-DF2 relaxation of a molecule in VASP, 2 runs (12 atoms): 221 to 343 s each on 16 vCPUs (AMD EPYC, Intel Xeon).", "single points on a molecule, up to r²SCAN+rVV10, in VASP (12 atoms): 152 s on 16 vCPUs (AMD EPYC).", "single points on a molecule, up to PBE0, in VASP (12 atoms): 103 s on 16 vCPUs (AMD EPYC)."]}